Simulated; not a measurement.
{"material": "amorphous SiO₂/largely crystalline HfO₂ with an oxide layer of 50% Pa and 50% Ti, at 3.6×10¹⁴ cations/cm²", "family": "thinner and thicker dipole layers between amorphous silica and largely crystalline hafnia", "design": {"dopant": "Pa", "codopant": "Ti", "share": 50, "cations": 4}, "added_cations_1e14_per_cm2": {"Pa": 1.81, "Ti": 1.81}, "method": "Learned potentials made this structure. NEP89 quenched the two films, and PET-MAD relaxed them, and then, with every mass set to 25 u, melted the middle of the stack at 5000 K, held it at 3200 K for 4.5 ps, cooled it to 1400 K in 9 ps and then to 100 K, and relaxed it. r²SCAN at 500 eV (PAW, Γ point, dipole correction) then relaxed it for up to 12 steps, towards 0.12 eV/Å. Atoms tagged 0 stayed where the potentials put them, and those tagged 2 moved as one body. The undoped stacks' and crystalline oxides' values were calculated beforehand in the DFT code, with the same PAW files. A threshold shift is the vacuum step of a blank, which is the same stack with a layer of HfO₂, less this stack's. The blank's layer has as many cations as this one. What HSE06 adds to the blank is taken from a blank with eight. No cell was tested for whether bonds still join the silica to the hafnia.", "check_against_measurements": "At this dose the method failed its check. With La, Al and Y, mean shifts from the blank were 0.165 V off, where predicting no shift gives 0.166, though the three came out in the measured order. From the stack with no layer, which wasn't the check's zero, they were 0.05 V off. The measured values were interpolated or scaled from other doses, and the other elements and quantities are unchecked at this one. No measured shift was compared for Pa. Measured with Ti alone, in other stacks: about +0.25 V for 1 nm of its oxide (Maeng et al., Applied Physics Letters 96, 082905, 2010).", "limits": "There is no silicon channel, gate metal or fixed charge, and the layer was put at the interface by hand. The potentials have no explicit long-range electrostatics. PET-MAD's energies favour large dipoles more than r²SCAN's do, so it probably exaggerates differences between layers. The slab's free faces can set its gap. The melt's height is fixed by an assumed volume for each oxide, which the added thickness mostly repeats.", "note": "This is one small glass. Its step scatters from glass to glass by 0.6 to 1.2 V, depending on the layer, so only the mean of many is a prediction. A state's shares are as the DFT code divides it among the atoms, and another division would give other shares.", "zero_of_the_shifts": "The blank only adds HfO₂ to HfO₂, which should shift nothing, yet its vacuum step lies 0.21 ± 0.05 V from that of the stack with no layer, for an unknown cause. So the zero of these shifts is unsure by about that much, and those from the blank were mostly more negative than the measured ones. This layer's mean shift is negative from the blank and positive from the stack with no layer, so the calculation doesn't show which way it moves a threshold.", "threshold_shift_of_all_cells_V": {"mean": -0.113, "standard_error": 0.058, "cells": 128, "mean_from_the_stack_with_no_layer": 0.1}, "r2SCAN": {"vacuum_step_hafnia_less_silica_eV": -0.779, "slab_gap_eV": 3.343, "highest_filled_state_shares": {"O": 0.89, "Si": 0.01, "Hf": 0.03, "Ti": 0.0, "Pa": 0.07}, "lowest_empty_state_shares": {"O": 0.14, "Si": 0.0, "Hf": 0.03, "Ti": 0.05, "Pa": 0.78}, "threshold_shift_V": -0.55, "largest_force_left_eV_per_angstrom": 0.084, "dopants": {"Pa": {"effective_coordination_number": 5.34, "oxygen_bond_angstrom": 2.164, "share_of_its_oxygens_on_Si": 0.09, "share_of_its_oxygens_on_Hf": 0.82}, "Ti": {"effective_coordination_number": 4.53, "oxygen_bond_angstrom": 1.872, "share_of_its_oxygens_on_Si": 0.2, "share_of_its_oxygens_on_Hf": 0.8}}, "Si_O_Si_bridges": 44, "oxygens_on_one_Si": 8, "O_O_bonds": 0}, "structure_from_the_learned_potentials": {"cell_angstrom": [10.5, 10.5, 28.0], "elements": "O Si O O Si O O O Si O O O Si Si O O Si O O Si Si Si O O O O O O O Si Si O O Si O Si Si O Si O O O O O O O Si O O Si O Si O Si O Si O O O Si O O O Si O O Si Si O O O O O O Hf O O Hf O Hf O Hf O O Hf O O O O O O Hf O O Hf Hf O O Hf O Hf O O O O O O Hf Hf Hf O Hf O Hf Hf O Hf O O O O Hf O O O Hf Hf O O Hf O O O Hf O O Hf O O O Hf O O O O Ti O O Pa O O O O Ti Pa O O", "tags": "1110100111100111100000000110110111001101000010001111101001101001000010112221222212112121221121211111221121111122211211221122122112221211122212211111111111111", "positions_angstrom": [[0.082, 8.468, 12.492], [9.551, 9.66, 12.138], [5.932, 6.109, 9.162], [5.727, 4.44, 7.352], [6.037, 8.405, 10.892], [9.86, 3.636, 5.952], [4.069, 10.345, 7.691], [7.439, 7.807, 10.341], [0.713, 1.698, 11.911], [6.789, 3.806, 9.669], [9.021, 4.397, 14.467], [3.89, 1.062, 5.348], [5.192, 7.603, 6.136], [6.089, 1.088, 10.847], [0.885, 4.723, 10.049], [3.152, 5.925, 9.31], [1.524, 6.059, 9.342], [2.062, 2.992, 5.701], [9.553, 6.292, 6.11], [6.739, 4.906, 8.51], [4.602, 10.347, 6.145], [10.162, 10.208, 6.578], [0.714, 2.523, 7.888], [4.682, 3.587, 5.264], [3.867, 2.398, 7.607], [8.225, 9.497, 13.05], [2.256, 1.534, 12.308], [0.279, 1.008, 5.781], [8.889, 2.276, 9.096], [8.487, 8.653, 9.419], [3.622, 2.554, 5.987], [1.053, 7.281, 10.308], [4.865, 1.538, 11.819], [7.618, 3.994, 15.184], [6.201, 0.14, 6.313], [4.479, 6.776, 8.98], [0.896, 7.204, 11.938], [0.57, 1.532, 10.31], [4.22, 1.172, 8.633], [3.214, 0.984, 9.886], [7.399, 4.626, 5.376], [4.439, 8.884, 5.438], [8.222, 4.952, 7.823], [5.248, 6.187, 5.342], [5.692, 1.348, 9.285], [1.017, 6.368, 7.818], [5.783, 4.693, 5.759], [9.318, 7.638, 8.446], [0.07, 5.827, 12.3], [10.457, 4.494, 11.388], [3.459, 9.767, 11.949], [3.435, 0.797, 11.501], [10.237, 0.578, 12.534], [8.778, 4.847, 6.276], [7.443, 1.881, 11.236], [7.301, 9.563, 6.816], [8.658, 9.953, 6.037], [8.94, 4.17, 10.963], [2.347, 7.106, 12.569], [10.303, 7.266, 7.202], [2.323, 4.299, 14.108], [10.142, 0.188, 8.132], [4.367, 7.405, 7.507], [8.057, 3.027, 10.255], [7.586, 9.566, 8.418], [0.325, 8.695, 6.548], [10.347, 1.604, 8.9], [0.586, 2.57, 6.273], [6.171, 4.314, 14.522], [6.732, 8.081, 6.413], [9.286, 9.556, 10.517], [4.695, 7.984, 10.082], [8.836, 9.53, 20.722], [5.337, 6.807, 20.921], [1.838, 8.281, 22.306], [6.947, 3.094, 18.606], [3.579, 1.885, 22.73], [0.084, 0.445, 21.2], [5.33, 4.278, 20.724], [0.084, 5.694, 21.207], [7.128, 5.642, 19.01], [5.339, 8.28, 22.311], [3.572, 5.138, 19.133], [2.061, 7.382, 17.961], [7.085, 0.443, 21.208], [3.551, 10.461, 19.144], [7.083, 1.883, 22.736], [1.564, 2.566, 18.25], [0.087, 9.576, 22.674], [1.835, 6.806, 20.919], [5.574, 0.525, 17.011], [8.738, 4.322, 18.47], [1.834, 1.557, 20.914], [6.262, 9.996, 11.004], [8.831, 3.03, 22.311], [1.788, 9.416, 18.634], [1.902, 10.488, 16.904], [0.051, 8.26, 18.746], [7.411, 1.543, 17.375], [5.138, 6.064, 17.149], [1.831, 3.029, 22.308], [7.09, 9.576, 22.684], [0.362, 3.227, 12.32], [2.496, 4.834, 16.626], [3.586, 7.137, 22.73], [8.947, 7.435, 17.202], [7.574, 2.435, 15.636], [5.404, 4.485, 18.497], [0.348, 1.419, 17.191], [3.757, 8.279, 13.21], [0.083, 1.882, 22.732], [3.585, 5.694, 21.205], [8.836, 6.807, 20.92], [3.863, 10.457, 15.823], [0.455, 4.421, 15.074], [8.834, 1.56, 20.918], [1.775, 4.425, 18.515], [0.186, 0.201, 19.04], [3.589, 9.579, 22.682], [0.088, 7.134, 22.735], [9.264, 2.493, 17.976], [8.817, 9.256, 18.534], [5.342, 9.527, 20.725], [5.335, 1.556, 20.922], [6.878, 8.356, 18.309], [8.838, 8.28, 22.308], [7.084, 5.692, 21.209], [0.048, 5.497, 19.138], [4.794, 3.351, 16.985], [3.584, 0.443, 21.204], [7.074, 4.325, 22.685], [1.841, 9.528, 20.721], [7.673, 4.883, 16.641], [5.331, 3.031, 22.31], [7.17, 0.248, 19.095], [5.269, 9.72, 14.381], [5.375, 9.74, 18.575], [8.825, 4.279, 20.727], [7.089, 7.133, 22.736], [1.831, 4.278, 20.725], [6.985, 6.831, 16.97], [0.077, 4.325, 22.681], [3.58, 4.328, 22.682], [2.854, 8.948, 14.849], [8.935, 0.095, 17.051], [0.133, 6.775, 17.391], [3.672, 1.72, 15.006], [10.328, 4.836, 17.01], [3.16, 6.998, 16.203], [0.528, 2.547, 15.58], [4.237, 8.787, 17.166], [0.858, 6.738, 15.709], [5.794, 7.917, 12.455], [6.742, 8.818, 13.879], [4.052, 3.787, 15.076], [7.019, 7.697, 15.193], [4.183, 6.626, 14.511]]}, "structure_after_r2SCAN": {"cell_angstrom": [10.5, 10.5, 28.0], "elements": "O Si O O Si O O O Si O O O Si Si O O Si O O Si Si Si O O O O O O O Si Si O O Si O Si Si O Si O O O O O O O Si O O Si O Si O Si O Si O O O Si O O O Si O O Si Si O O O O O O Hf O O Hf O Hf O Hf O O Hf O O O O O O Hf O O Hf Hf O O Hf O Hf O O O O O O Hf Hf Hf O Hf O Hf Hf O Hf O O O O Hf O O O Hf Hf O O Hf O O O Hf O O Hf O O O Hf O O O O Ti O O Pa O O O O Ti Pa O O", "tags": "1110100111100111100000000110110111001101000010001111101001101001000010112221222212112121221121211111221121111122211211221122122112221211122212211111111111111", "positions_angstrom": [[0.224, 8.529, 12.46], [9.623, 9.663, 12.113], [5.936, 6.114, 9.146], [5.727, 4.44, 7.352], [6.062, 8.385, 10.888], [9.86, 3.636, 5.952], [4.069, 10.345, 7.691], [7.46, 7.789, 10.326], [0.755, 1.693, 11.894], [6.826, 3.835, 9.693], [9.439, 4.334, 14.536], [3.89, 1.062, 5.348], [5.192, 7.603, 6.136], [6.108, 1.066, 10.828], [0.884, 4.735, 10.024], [3.168, 5.899, 9.29], [1.544, 6.06, 9.33], [2.062, 2.992, 5.701], [9.553, 6.292, 6.11], [6.739, 4.906, 8.51], [4.602, 10.347, 6.145], [10.162, 10.208, 6.578], [0.714, 2.523, 7.888], [4.682, 3.587, 5.264], [3.867, 2.398, 7.607], [8.31, 9.412, 13.018], [2.266, 1.393, 12.314], [0.279, 1.008, 5.781], [8.896, 2.283, 9.099], [8.495, 8.655, 9.416], [3.622, 2.554, 5.987], [1.133, 7.303, 10.29], [4.888, 1.501, 11.806], [8.031, 3.924, 15.242], [6.201, 0.14, 6.313], [4.479, 6.776, 8.98], [0.984, 7.223, 11.917], [0.597, 1.535, 10.295], [4.22, 1.172, 8.633], [3.243, 0.91, 9.902], [7.399, 4.626, 5.376], [4.439, 8.884, 5.438], [8.222, 4.952, 7.823], [5.248, 6.187, 5.342], [5.699, 1.357, 9.271], [1.017, 6.368, 7.818], [5.783, 4.693, 5.759], [9.318, 7.638, 8.446], [0.12, 5.868, 12.259], [10.511, 4.502, 11.399], [3.589, 9.698, 12.021], [3.481, 0.711, 11.52], [10.21, 0.626, 12.508], [8.778, 4.847, 6.276], [7.452, 1.866, 11.225], [7.301, 9.563, 6.816], [8.658, 9.953, 6.037], [8.992, 4.114, 11.031], [2.431, 7.086, 12.564], [10.303, 7.266, 7.202], [2.703, 4.12, 14.17], [10.142, 0.188, 8.132], [4.367, 7.405, 7.507], [8.078, 3.027, 10.276], [7.586, 9.566, 8.418], [0.325, 8.695, 6.548], [10.347, 1.604, 8.9], [0.586, 2.57, 6.273], [6.577, 4.246, 14.578], [6.732, 8.081, 6.413], [9.32, 9.543, 10.504], [4.71, 7.976, 10.084], [9.212, 9.445, 20.772], [5.712, 6.722, 20.971], [2.213, 8.197, 22.357], [7.324, 3.025, 18.656], [3.954, 1.801, 22.781], [0.459, 0.36, 21.251], [5.705, 4.193, 20.774], [0.459, 5.609, 21.258], [7.496, 5.567, 19.041], [5.714, 8.196, 22.361], [3.943, 5.07, 19.165], [2.405, 7.286, 18.041], [7.46, 0.358, 21.258], [3.923, 10.394, 19.194], [7.458, 1.798, 22.786], [1.918, 2.506, 18.303], [0.462, 9.492, 22.724], [2.21, 6.722, 20.969], [5.932, 0.433, 17.049], [9.12, 4.234, 18.544], [2.209, 1.473, 20.965], [6.294, 9.974, 10.976], [9.206, 2.945, 22.362], [2.161, 9.34, 18.698], [2.266, 10.425, 16.966], [0.406, 8.192, 18.793], [7.768, 1.475, 17.422], [5.512, 5.964, 17.15], [2.206, 2.944, 22.358], [7.465, 9.492, 22.734], [0.531, 3.252, 12.297], [2.927, 4.732, 16.644], [3.962, 7.052, 22.781], [9.312, 7.382, 17.219], [7.979, 2.367, 15.69], [5.772, 4.406, 18.542], [0.7, 1.333, 17.256], [3.883, 8.172, 13.258], [0.458, 1.797, 22.782], [3.96, 5.609, 21.256], [9.211, 6.723, 20.97], [4.193, 10.392, 15.9], [0.868, 4.307, 15.15], [9.209, 1.475, 20.968], [2.136, 4.354, 18.552], [0.568, 0.12, 19.088], [3.964, 9.494, 22.732], [0.463, 7.05, 22.785], [9.624, 2.413, 18.04], [9.168, 9.185, 18.581], [5.717, 9.443, 20.776], [5.71, 1.471, 20.972], [7.237, 8.279, 18.333], [9.213, 8.196, 22.358], [7.459, 5.608, 21.259], [0.405, 5.442, 19.196], [5.177, 3.248, 17.037], [3.959, 0.359, 21.255], [7.45, 4.24, 22.735], [2.216, 9.444, 20.771], [8.094, 4.81, 16.697], [5.706, 2.946, 22.36], [7.541, 0.17, 19.138], [5.511, 9.604, 14.423], [5.745, 9.666, 18.628], [9.2, 4.195, 20.777], [7.464, 7.048, 22.786], [2.206, 4.193, 20.775], [7.368, 6.744, 17.01], [0.452, 4.24, 22.731], [3.955, 4.244, 22.732], [3.152, 8.818, 14.976], [9.299, 0.023, 17.106], [0.49, 6.71, 17.47], [4.05, 1.637, 15.049], [10.777, 4.735, 17.095], [3.523, 6.931, 16.305], [0.861, 2.438, 15.634], [4.564, 8.705, 17.257], [1.265, 6.632, 15.801], [5.868, 7.838, 12.435], [6.907, 8.646, 13.88], [4.455, 3.697, 15.141], [7.294, 7.552, 15.196], [4.389, 6.515, 14.528]]}, "run_times": ["melt and quench of 2 cells with the learned potential PET-MAD, 64 runs (157 atoms): 2,881 to 5,072 s each on 4 vCPUs (AMD EPYC, Intel Xeon).", "r²SCAN relaxation, 128 runs (157 atoms): 194 to 1,286 s each on 16 vCPUs (AMD EPYC, Intel Xeon).", "HSE06 single point, 4 runs (157 atoms): 409 to 692 s each on 16 vCPUs (AMD EPYC)."]}